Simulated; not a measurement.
{"formula": "BaCaOsO6", "space_group": "P312", "property": "Bader charges", "method": {"name": "r²SCAN, with Bader's analysis of the density", "program": "our DFT code", "known_error": "In our tests on over 100 crystals, our DFT code's and VASP's mean charges of an element differed by 0.01 e in the median, and by about 0.3 e at most, in perchlorates, where our DFT code's match a calculation with all the electrons."}, "notes": ["A Bader charge is not an oxidation state: in a salt it's usually smaller, and in an alloy it also counts how the atoms share the space.", "Our own script averages the atoms' charges, and gives any maximum of the density on a bond between two like atoms of a non-metal or metalloid to those atoms.", "The values leave out spin–orbit coupling.", "The remaining notes are on the crystal's structure and ground state.", "The gap in r²SCAN is typically 20 to 30% too narrow, by our tests."], "structure": {"cell": {"a": 5.621, "c": 5.424}, "sites": [["Ba", "1a", 0, 0, 0], ["Ca", "1d", "1/3", "2/3", 0.5], ["Os", "1f", "2/3", "1/3", 0.5], ["O", "6l", 0.4052, 0.0576, 0.6966]], "relaxed_in": "r²SCAN", "starting_structure": "a calculated one from the Alexandria database"}, "values": {"mean_charges_e": {"Ba": 1.7, "Ca": 1.6, "Os": 3.0, "O": -1.05}, "mean_basin_volumes_Å3": {"Ba": 26.6, "Ca": 11.8, "Os": 8.8, "O": 16.6}}, "ground_state": {"method": "r²SCAN", "program": "our DFT code", "energy_above_hull_meV_per_atom": 37, "magnetic_order": "none"}, "run_times": {"this_property": ["Our DFT code, r²SCAN single point with Bader charges (9 atoms, 7×7×7 k-mesh): 7 s on 4 vCPUs (AMD EPYC)."]}}